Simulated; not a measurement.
{"formula": "Ba3IrAu", "space_group": "P2_1/m", "property": "Mössbauer parameters", "of": {"nucleus": "193Ir"}, "method": {"name": "r²SCAN", "program": "our DFT code", "known_error": "In our tests its isomer shifts missed 7 measured ones by 0.12 mm/s on average, of a range of 2.5, but none was in an alloy."}, "notes": ["The parameters are for atoms at rest. They are calculated with harder PAW data than usual. Velocities are for the γ ray of 73 keV. The splitting has the sign of eQVzz, for the ground level's tabulated quadrupole moment Q of +751 mb (Stone, IAEA, INDC(NDS)-0833, 2021).", "The hyperfine field rests on the calculated magnetic order, leaves out its orbital and dipolar parts, which can be as large, and isn't given as a value. It has hardly been tested at this nucleus, and may be several times off.", "The isomer shift is against Ir metal, from the density at the nucleus by a straight line that is fitted to the measured shifts of 7 sites. So few sites make the known error itself unsure, and five of them are complex ions, which we calculated in salts of our own choice. We have compared this nucleus's splitting with measurement in only one oxide, where they agreed.", "Spin–orbit coupling is left out, which can move the gradients at and beside Ir and Au. In our tests it moved some heavy elements' by next to nothing, and Bi's in Bi₂Se₃ by over half.", "The gradients are those of the magnetic state, whose order, uneven filling of the orbitals or slight distortion can give a site a gradient or an asymmetry that the structure's symmetry forbids.", "In our repeats, our DFT code's and VASP's largest splittings of this nucleus differed by over a quarter in 8 of 34 crystals."], "caution": "The crystal's structure or ground state is in some doubt; see the notes after the results.", "structure": {"cell": {"a": 8.97, "b": 4.623, "c": 9.486, "beta": 110.28}, "sites": [["Ba", "2e", 0.1034, 0.25, 0.2429], ["Ba", "2e", 0.2945, 0.25, 0.9171], ["Ba", "2e", 0.6513, 0.25, 0.409], ["Ir", "2e", 0.0297, 0.25, 0.5404], ["Au", "2e", 0.6239, 0.25, 0.8012]], "relaxed_in": "r²SCAN", "starting_structure": "a calculated one from the Alexandria database"}, "values": {"sites": {"Ir": {"isomer_shift_mm_per_s": 2.39, "contact_hyperfine_field_T": null}}}, "ground_state": {"method": "r²SCAN", "program": "our DFT code", "energy_above_hull_meV_per_atom": 47, "magnetic_order": "ferromagnetic", "kind_of_order_is_decided_in_this_method": false}, "notes_on_the_results": {"notes": ["At Ir the calculation gives a contact hyperfine field of +4.0 T, counted as positive along the crystal's net spin moment.", "By Löwdin's projections, Ir's d orbitals hold 8.01 electrons, and dxy + dx²−y² − (dxz + dyz)/2 − dz² is −0.19, with z along the axis of Vzz. These counts move charge from anions to cations, so they compare only between sites with like neighbours, and to about 0.03 electron. A positive imbalance makes Vzz more positive, but uneven p orbitals, which aren't counted, often outweigh it.", "The remaining notes are on the crystal's structure and ground state.", "The magnetic order is undecided, since the lowest states are too close to rank with confidence. DFT often gives a metal weak moments that the real one lacks, so this one's may not be real."]}, "run_times": {"this_property": ["Our DFT code, r²SCAN single point with electric field gradients (10 atoms, 1,120 k-points, spin-polarised, 800 eV cutoff): 7.7 min on 32 vCPUs (AMD EPYC).", "Our DFT code, r²SCAN single point with electric field gradients (10 atoms, 504 k-points, spin-polarised, 800 eV cutoff): 5.8 min on 16 vCPUs (AMD EPYC).", "Our DFT code, r²SCAN single point (10 atoms, 270 k-points, spin-polarised): 85 s on 16 vCPUs (AMD EPYC).", "Together these used 6.0 vCPU-hours."]}}